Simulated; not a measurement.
{"formula": "Ba3SnS5", "space_group": "I4/mcm", "property": "relaxed structure and formation energy", "method": {"name": "r²SCAN+rVV10", "program": "dft", "known_error": "On compounds with a large volume per atom in our tests, it missed measured formation enthalpies by 0.06 eV per atom and volumes by 1.7% on average. Its competing phases and elements may have used any of our builds. Put on one zero, their energies agreed within 0.13 meV per atom in nine of ten, but about one magnetic run in fifty ended in another state."}, "notes": ["A learned potential took the relaxation's first steps, and DFT finished it. No distortion of lower symmetry was looked for, except any that an order of spins or orbitals brings, so the crystal may be unstable against one.", "The values with spin–orbit coupling rest on a further run, with no atom moved. All the others leave it out.", "The hull is built from a list of measured and predicted phases of these elements, in the same method. Most of those were relaxed by a learned potential and then loosely by DFT, which in a few left the potential's cell as it was.", "A label such as Ba1 counts that element's sites, in the structure's order.", "The formation energy is relative to bcc Ba, grey Sn and orthorhombic S₈.", "Our list of phases has no other structure of this formula, so none was compared.", "The relaxed crystal is itself among the listed phases, one from the Materials Project.", "The gap in r²SCAN+rVV10 is typically 20 to 30% too narrow, by our tests."], "values": {"formation_energy_eV_per_atom": -1.852, "energy_above_hull_meV_per_atom": 22, "cohesive_energy_eV_per_atom": 4.69, "band_gap_eV": 2.09, "gap_is_direct": true, "least_direct_gap_eV": 2.09, "density_g_per_cm3": 4.51, "volume_Å3_per_atom": 28.26, "magnetic_order": "none", "formation_energy_with_spin_orbit_eV_per_atom": -1.851, "band_gap_with_spin_orbit_eV": 2.1, "least_direct_gap_with_spin_orbit_eV": 2.1, "dimensions_of_bonding": 3, "is_polar": false, "nearest_neighbours_Å": {"Sn–S": 2.36, "Ba–S": 3.05}, "neighbours": {"Ba1": "10 S (8 at 3.50 and 2 at 3.61 Å)", "Ba2": "8 S (2 at 3.05, 2 at 3.15 and 4 at 3.40 Å)", "Sn": "4 S at 2.36 Å [SnS₄ tetrahedron, angles 102 to 113°]", "S1": "6 Ba (4 at 3.15 and 2 at 3.61 Å)", "S2": "1 Sn at 2.36 Å and 5 Ba (1 at 3.05, 2 at 3.40 and 2 at 3.50 Å)"}, "shortest_distances_of_other_pairs_Å": {"Ba–Ba": 3.83}, "lowest_mixture_of_other_formulas": [{"formula": "Ba7Sn3S13", "space_group": "Pnma", "share_of_atoms": 0.852, "formation_energy_eV_per_atom": -1.775, "structure_is_from": "the Materials Project"}, {"formula": "BaS", "space_group": "Fm-3m", "share_of_atoms": 0.148, "formation_energy_eV_per_atom": -2.448, "structure_is_from": "the Materials Project"}], "energy_above_that_mixture_meV_per_atom": 22}, "structure": {"cell": {"a": 8.392, "c": 14.447}, "sites": [["Ba", "4a", 0, 0, 0.25], ["Ba", "8h", 0.1612, 0.6612, 0], ["Sn", "4b", 0, 0.5, 0.25], ["S", "4c", 0, 0, 0], ["S", "16l", 0.1548, 0.6548, 0.3527]], "relaxed_in": "r²SCAN+rVV10", "before_relaxation": {"source": "a calculated one from the Materials Project", "space_group": "I4/mcm", "cell": {"a": 8.567, "c": 14.546}, "sites": [["Ba", "4a", 0, 0, 0.25], ["Ba", "8h", 0.1639, 0.6639, 0], ["Sn", "4b", 0, 0.5, 0.25], ["S", "4c", 0, 0, 0], ["S", "16l", 0.1522, 0.6522, 0.3534]]}}, "notes_on_the_results": {"notes": ["Through its 10 S, Ba1 shares faces with 8 Ba, edges with 4 Ba and 4 Sn, and corners with 10 Ba. Through its 8 S, Ba2 shares faces with 9 Ba, edges with 2 Sn, and corners with 6 Ba and 2 Sn. Through its 4 S, Sn shares edges with 8 Ba, and corners with 4 Ba.", "No moments survive from a start with parallel spins.", "The band gap is direct, at the zone-boundary point k = (0, 0, 1). Here k is in the reciprocal axes of the conventional cell."]}, "run_times": {"relaxation_and_ground_state": ["The learned potential PET-MAD, first guess at the structure, which DFT may not use (18 atoms): 12 s on 4 vCPUs (AMD EPYC).", "r²SCAN+rVV10 single point, 3 runs (18 atoms): from 8 s (16 k-points) to 17 s (16 k-points, spin-polarised) on 4 vCPUs (AMD EPYC), summing to 35 s.", "r²SCAN+rVV10 relaxation (18 atoms, 16 k-points, 5 steps): 16 s on 4 vCPUs (AMD EPYC).", "r²SCAN+rVV10 single point with band energies (18 atoms, 16 k-points, bands at 38 k-points): 10 s on 16 vCPUs (AMD EPYC).", "r²SCAN+rVV10 single point with band energies (18 atoms, 16 k-points, bands at 11 k-points): 13 s on 4 vCPUs (AMD EPYC).", "r²SCAN+rVV10+SOC single point with band energies (18 atoms, 16 k-points, bands at 6 k-points): 9 s on 16 vCPUs (AMD EPYC).", "Together these used 10 vCPU-minutes."]}}